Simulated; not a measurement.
{"formula": "Y6SnSe2S3", "space_group": "C2/m", "property": "optical response and colour of a metal", "method": {"name": "r²SCAN", "program": "dft", "known_error": "In our tests on 21 metals, its reflectance near 633 nm missed the measured one by 4 percentage points in the median, but by 19 to 28 in copper, TiN and AuAl₂, and in an earlier test by 38 in VN."}, "notes": ["The spectrum is that of independent particles, without local fields or spin–orbit coupling. The free electrons' damping isn't calculated, but taken as 0.1 eV. The transitions between bands are smeared by 0.1 eV, and their lifetimes, which would smooth peaks and dips, are left out.", "A reflectance is a flat surface's at normal incidence, and the colour is that of its mirror reflection in daylight. They and ε are means over polarisations. The film is free-standing and has that mean ε, and the sunlight is AM1.5G. The sphere is far smaller than the wavelength, and a value for a range is a mean over photon energy.", "The lowest plasmon is taken as the first energy at which ε₁ rises through zero with an ε₂ under 2, or under 5 if that zero is sharp. The strongest peak of energy loss can lie far higher. Over 8 eV ε₁ often grazes zero, so the plasmon can be many eV wide, and another zero could have counted. Its energy hasn't been tested against measurement."], "structure": {"cell": {"a": 17.712, "b": 4.03, "c": 8.15, "beta": 103.65}, "sites": [["Y", "4i", 0.1611, 0, 0.5941], ["Y", "4i", 0.1715, 0, 0.0704], ["Y", "4i", 0.4969, 0, 0.2646], ["Sn", "2a", 0, 0, 0], ["Se", "4i", 0.3301, 0, 0.6624], ["S", "2c", 0, 0, 0.5], ["S", "4i", 0.3328, 0, 0.1702]], "relaxed_in": "r²SCAN", "starting_structure": "a calculated one from the Alexandria database"}, "values": {"unscreened_plasma_energy_of_free_electrons_eV": 2.72, "least_unscreened_plasma_energy_over_polarisations_eV": 2.35, "polarisation_of_plasmon_and_onset": "in the direction in which the crystal conducts best", "lowest_plasmon_eV": 16.84, "interband_onset_eV": null, "reflectance_percent": {"450 nm": 32, "550 nm": 34, "633 nm": 39, "650 nm": 40}, "permittivity_at_633_nm": {"ε1": -0.6, "ε2": 7.4}, "interband_ε2": {"0.5 eV": 71, "0.75 eV": 32, "1 eV": 21, "1.25 eV": 14, "1.5 eV": 9.3, "2 eV": 7.3, "3 eV": 6.1, "5 eV": 5.1}, "plasmonic_quality_−ε1/ε2_at_633_nm": 0.08, "colour_CIELAB": {"L*": 65, "a*": 5, "b*": 4, "C*": 6}, "sunlight_absorbed_by_an_opaque_piece_percent": 49, "daylight_through_a_10_nm_film_percent": 52, "width_of_hyperbolic_range_eV": 0.0, "absorption_of_a_small_sphere_in_water_um2_per_um3": {"400 to 700 nm": 28, "700 to 1350 nm": 12}, "mean_interband_ε2_from_800_to_2500_nm": 25}, "ground_state": {"method": "r²SCAN", "program": "dft", "energy_above_hull_meV_per_atom": 38, "magnetic_order": "none"}, "notes_on_the_results": {"notes": ["The free electrons' plasma energy is 2.72 eV (3.0 along b, 2.8 nearly perpendicular to the ab plane and 2.3 at 4° from a). The plasmon is given for light polarised in the direction in which the crystal conducts best. That polarisation's ε₁ first rises through zero at 2.30 eV, but with an ε₂ of 5.9 that is too damped to count as a plasmon. The lowest zero that is sharp, or has little loss, is the plasmon at 16.84 eV.", "For light polarised in the direction in which the crystal conducts best, the ε₂ of the transitions between bands is already over 1 at 0.3 eV, the lowest energy that is looked at, so no onset is given. A clear window, in which it stays under 1 just above the plasmon, is looked for only where the plasmon lies under 5 eV.", "At 633 nm, by axis, ε is −1.1 + 7.2i nearly perpendicular to the ab plane, −0.96 + 6.9i along b and 0.24 + 8.0i at 10° from a. Depending on the polarisation, the reflectance runs from 36 to 42%, a contrast of 6 points.", "Between 0.5 and 5 eV, a small sphere of it in water absorbs with its most prominent peak at 3.51 eV, where its cross-section for each volume is 38 μm² per μm³ and ε is 0.90 + 4.9i for the polarisation that absorbs most. The sphere's plasmon needs ε₁ near −3.5 and a small ε₂.", "From 7.41 eV to 7.88 eV, ε₁ is negative for one polarisation and positive for another, and that is the widest of several such stretches. But to count as hyperbolic it has to be larger in size than ε₂ in both, and no such range is 0.05 eV wide. Within that stretch it comes nearest at 7.56 eV, where ε is −0.45 + 6.2i at 19° from c and 0.46 + 6.3i at 33° from a."]}, "run_times": {"this_property": ["r²SCAN single point with independent-particle optics (12 atoms, 240 k-points, 120-point k-mesh for the optics, 175 bands, k·p interpolation between the k-points): 49 s on 16 vCPUs (AMD EPYC)."]}}